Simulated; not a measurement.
{"property": "capture of carriers at a defect's level", "host": "wurtzite AlN", "formula": "AlN", "space_group": "P6_3mc", "defect": "Ge on a site of Al next to Sc on a site of Al", "symbol": "Ge_Al–Sc_Al", "level": "(0/-1)", "method": "Every value is calculated by DFT, and not measured, in our plane-wave PAW DFT code. Each is under its method's name: the screened hybrid HSE06; DD-r²SCAN, which is r²SCAN with a share of 1/ε∞ = 0.236 of unscreened exact exchange; the middle-range hybrid HISS; or plain r²SCAN, whose gap is too narrow. The cell has 160 sites, on r²SCAN's lattice, with one mean-value k-point and smooth cutoffs centred on 480 eV (HSE06 and HISS) and 510 eV (DD-r²SCAN and r²SCAN). Each charge's start came from a search of many sites, shapes and spins in r²SCAN and HSE06, on an earlier build. HSE06 relaxed those starts. To find two states that a downhill path joins, one charge's structure is then given the other charge and relaxed. Each method relaxed both states at those spins, and followed each along the line through the minima, with closed shells kept unpolarised. Lower electronic states were searched for at both minima's structures, and not at the other points. The points take a looser SCF tolerance than the default, which moved a test's energy by under 0.2 meV. Where the carrier leaves its orbital on the defect, the difference of the two curves is extended as a straight line. Levels have Kumagai and Oba's correction (Phys. Rev. B 89, 195205), and count from that method's own band edges. The ions beyond the cell are added, as a second vibration that a point charge displaces, to the relaxation energies, Huang–Rhys factors, light, barriers and cross-sections. Cross-sections follow Alkauskas, Yan and Van de Walle (Phys. Rev. B 90, 075202), on each method's anharmonic curves. All take HSE06's electron–phonon coupling with the bands within 26 meV of the edge, uncorrected for the cell's charge, and a point charge's Sommerfeld factor at HSE06's harmonic mean mass. That analysis is by our own code. There is no spin–orbit coupling, dispersion term, vibrational entropy or narrowing of the gap by vibrations.", "lab_check": {"result": "This kind missed most of the marks that were set before it was compared with measurements. Only its levels passed. The figures are HSE06's, mostly for Si, Ge and GaN, and no gate oxide or silicon nitride was checked.", "levels": "Passed in HSE06 and DD-r²SCAN, and missed in the other two. 55 of 57 were found, and missed by 0.13 eV on average (10% of the gap), and by up to 0.67. DD-r²SCAN's missed by 0.13, HISS's by 0.18 and r²SCAN's by 0.28. Differences within a host missed by 0.14 eV, which is 90% of their mean size, though those over 0.2 eV had the right sign in 93% of pairs. The only three in oxides (Ga₂O₃ and ZnO) were all about 0.4 eV too shallow (34 to 71% of their depth). HSE06's gaps of GaN and AlN are 8% too narrow, and the other hybrids' 5 to 16% too wide. Oxides' gaps may be further off.", "relaxation_energies": "Missed. 20 were too large by 0.17 eV on average (53% of the measured mean), as an offset and not a factor, and the other hybrids' were larger still. In GaN about 0.07 eV of that comes from how the measured ones are defined. Changes within a host were good to 28%, and those over 0.1 eV had the right sign in 96% of pairs. Ten phonon energies were 37% too low, largely as they leave out the ions beyond the cell.", "light": "Missed. All 16 energies were too low, by 0.45 eV on average (17%; DD-r²SCAN's missed by 12% and HISS's by 11%) and by up to 1.3 in ZnO, though changes over 0.2 eV within a host all had the right sign. Ten widths in GaN were within 11% on average, but their order was unreliable.", "cross_sections": "Missed badly. 30 of 44 got a value. The 16 that release under three times their relaxation energy were off by a median factor of 10, and by up to 10⁵. The other 14 were off by a median factor of about 6,000, and by up to 10¹⁰ or more, nearly all too low, as were all 7 at attractive centres.", "barriers": "Missed. The cross-sections' own had a value for only 11, which missed by 0.02 eV on average, or as much as their size. Of the 16 classical barriers on the curves, 8 were under 0.1 eV, and the rest were 0.12 to 2.3 eV. So a high barrier or a small cross-section here doesn't show that the real capture is slow."}, "known_error": "A random sample, of 69 levels of 25 defects, was repeated in HSE06 in a cell about twice as large, at one k-point. In gaps over 2 eV the levels moved by 0.3% of the gap on average, the relaxation energies by 1.5% of their mean and the barriers by 5% of theirs. In narrower gaps those were 1.3%, 7% and 27%, the last mostly in a few cases. Cross-sections typically moved under twofold, but at worst by over 10⁵ (in Ge). By the later, fuller set of those repeats, about one in nine distances between the minima, and one in seven Huang–Rhys factors, moved by 10% or more. Searching 26 crossings in all coordinates changed their barriers by about 20% of their mean, and lowered 5 by over 0.1 eV. In a small cell, VASP's HSE06 repeated 172 sums of the two relaxation energies to 0.3% of their mean in the wider gaps, and to 0.5% in the narrower. In one more it ended in another electronic state, and was 55% higher. A barrier that rests on an extended curve is rough. Searching 61 defects again, with three times the random moves, found a lower state at 7 of their 183 stable charges (4%).", "definitions": "Q is the mass-weighted distance along the straight line from the higher charge's minimum (x = 0) to the lower's (x = 1). A charge's relaxation energy is its energy at the other's structure above its own minimum. Its phonon energy is from the cell's curvature along Q about that minimum, and its Huang–Rhys factor counts the phonons in its relaxation. A barrier on the curves is the least classical energy at which the two states meet, with the carrier at its band's edge. Tunnelling or a crossing off the line can make a real activation energy far lower, and a repulsive centre's field adds to it. Marcus's is (released − λ)²/4λ, for the mean relaxation energy λ, where the two are within twofold. A capture is inverted if it releases more than the final charge's relaxation energy. Light's energies are vertical ones, between the level and that band's edge. They're given where they lie in the gap and both charges keep the carrier on the defect, and don't show that it glows. A width is at half height, for a Gaussian. It takes one vibration along the line for all those in the cell, and so is narrower than they would give wherever soft and stiff ones both take part. A cross-section is for direct capture by many phonons alone, into one final structure, and is the coefficient over √(3kT/m), with the density-of-states mass. It leaves out capture through excited or hydrogen-like states, other vibrations, Auger capture and light, so a real one can be far larger. The carrier is taken to be in its band, though many oxides trap holes by themselves. A host's atom between the sites, with an empty site beside it, has sometimes just swung aside by about 1 Å, with its bonds whole. A small v is a vacancy.", "notes_with_values_in_HSE06_unless_they_name_another_method": ["Some of these results are doubtful; see the notes after them."], "band_gap_eV": {"HSE06": 5.59, "DD-r²SCAN": 6.65, "HISS": 6.62, "r²SCAN": 4.91}, "level_above_valence_band_eV": {"HSE06": 4.06, "DD-r²SCAN": 4.62, "HISS": 4.55, "r²SCAN": 3.53}, "distance_between_the_minima_u½Å": {"HSE06": 3.87, "DD-r²SCAN": 3.94, "HISS": 3.98, "r²SCAN": 3.83}, "longest_move_of_an_atom_Å": {"HSE06": 0.8, "DD-r²SCAN": 0.8, "HISS": 0.81, "r²SCAN": 0.79}, "part_of_each_relaxation_energy_from_ions_beyond_the_cell_eV": 0.2, "states": [{"charge": 0, "net_spin_μB": 1, "structure_in_HSE06": "One Ge lies on a 4-fold site of Al, with 4 N at 1.92 to 2.11 Å. One Sc lies on a 4-fold site of Al, with 4 N at 2.04 to 2.09 Å. Those two atoms are 2.83 Å apart.", "relaxation_energy_eV": {"HSE06": 1.53, "DD-r²SCAN": 1.59, "HISS": 1.65, "r²SCAN": 1.46}, "phonon_energy_meV": {"HSE06": 48, "DD-r²SCAN": 50, "HISS": 51, "r²SCAN": 47}, "Huang_Rhys_factor": {"HSE06": 29.0, "DD-r²SCAN": 30.0, "HISS": 30.0, "r²SCAN": 28.0}}, {"charge": -1, "net_spin_μB": 0, "structure_in_HSE06": "One Ge lies on a 4-fold site of Al, with 3 N at 1.98 Å. One Sc lies on a 4-fold site of Al, with 4 N at 1.98 to 2.14 Å. Those two atoms are 2.79 Å apart. Of the host's other atoms, these have drawn together: Al–N from 3.08 to 1.97 Å.", "relaxation_energy_eV": {"HSE06": 1.63, "DD-r²SCAN": 1.73, "HISS": 1.82, "r²SCAN": 1.55}, "phonon_energy_meV": {"HSE06": 57, "DD-r²SCAN": 59, "HISS": 59, "r²SCAN": 56}, "Huang_Rhys_factor": {"HSE06": 27.0, "DD-r²SCAN": 28.0, "HISS": 29.0, "r²SCAN": 26.0}}], "electron_capture": {"reaction": "Ge_Al–Sc_Al(0) + e⁻ → Ge_Al–Sc_Al(-1)", "centre": "neutral", "energy_released_eV": {"HSE06": 1.53, "DD-r²SCAN": 2.03, "HISS": 2.07, "r²SCAN": 1.38}, "barrier_on_the_curves_eV": {"HSE06": 0.01, "DD-r²SCAN": 0.06, "HISS": 0.04, "r²SCAN": 0.02}, "Marcus's_barrier_eV": {"HSE06": 0.0, "DD-r²SCAN": 0.02, "HISS": 0.02, "r²SCAN": 0.0}, "emitted_light_eV": {"DD-r²SCAN": 0.3, "HISS": 0.25}, "absorbed_light_that_frees_the_carrier_eV": {"HSE06": 3.06, "DD-r²SCAN": 3.62, "HISS": 3.72, "r²SCAN": 2.83}, "doubts_on_the_cross_section": "A value over 1.4e-13 cm² passes what s-wave scattering allows at 300 K, so it only shows that the capture is very fast.", "direct_multiphonon_cross_section_at_300_K_cm²": {"HSE06": 1.5e-13, "DD-r²SCAN": 4.1e-14, "HISS": 5.7e-14, "r²SCAN": 1.2e-13}, "its_range_among_the_hybrids_in_decades": 0.6, "in_HSE06": {"coupling_eV_per_u½Å": 0.083, "coupling_taken_at": "Ge_Al–Sc_Al(-1)", "Sommerfeld_factor_at_300_K": 1.0, "coefficient_at_300_K_cm³_per_s": 3.1e-06, "cross_section_cm²": {"150 K": 2.2e-13, "450 K": 1.1e-13}, "its_activation_energy_near_300_K_eV": -0.02}}, "hole_capture": {"reaction": "Ge_Al–Sc_Al(-1) + h⁺ → Ge_Al–Sc_Al(0)", "centre": "attractive", "energy_released_eV": {"HSE06": 4.06, "DD-r²SCAN": 4.62, "HISS": 4.55, "r²SCAN": 3.53}, "barrier_on_the_curves_eV": {"HSE06": "over 2.5", "DD-r²SCAN": "over 2.5", "HISS": "over 2.5", "r²SCAN": "over 2.5"}, "Marcus's_barrier_eV": {"HSE06": 0.98, "DD-r²SCAN": 1.32, "HISS": 1.14, "r²SCAN": 0.68}, "emitted_light_eV": {"HSE06": 2.53, "DD-r²SCAN": 3.03, "HISS": 2.9, "r²SCAN": 2.07}, "its_width_at_0_K_eV": {"HSE06": 0.49, "DD-r²SCAN": 0.5, "HISS": 0.5, "r²SCAN": 0.48}, "absorbed_light_that_frees_the_carrier_eV": {"DD-r²SCAN": 6.35, "HISS": 6.36}, "doubts_on_the_cross_section": "An attractive centre often captures much faster through its hydrogen-like states.", "direct_multiphonon_cross_section_at_300_K_cm²": {"HSE06": "under 1e-24", "DD-r²SCAN": "under 1e-24", "HISS": "under 1e-24", "r²SCAN": 2.2e-24}, "in_HSE06": {"coupling_eV_per_u½Å": 0.014, "coupling_taken_at": "Ge_Al–Sc_Al(0)", "Sommerfeld_factor_at_300_K": 16.0}}, "agreement_between_methods": {"the_level_lies": {"in the gap's upper half": "HSE06, DD-r²SCAN, HISS and r²SCAN"}, "the_lower_barrier_on_the_curves_is": {"the electron's": "HSE06, DD-r²SCAN, HISS and r²SCAN"}, "the_electron's_capture_is": {"not inverted": "HSE06 and r²SCAN", "inverted": "DD-r²SCAN and HISS"}, "the_hole's_capture_is": {"inverted": "HSE06, DD-r²SCAN, HISS and r²SCAN"}, "range_of_λ_among_the_hybrids_as_percent_of_its_mean": 9}, "atoms_in_HSE06": {"orbital_that_takes_the_carrier": "By Löwdin's projections at x = 0.43 and one k-point, which can make like atoms differ, it has 30% on Ge1 (mostly s), 21% on N3 (mostly p), 17% on N7 (mostly p) and 6% on Sc1 (mostly d), and 3% on the half of the atoms that is furthest from the defect.", "bonds_and_near_distances_that_change_most_Å_from_0_to_-1": ["Al1–N3 2.989 → 1.966", "N3–Ge1 1.959 → 2.786", "Al1–N9 1.898 → 2.059", "N7–Ge1 2.109 → 1.978", "N3–Sc1 2.082 → 1.979", "Al1–N8 1.897 → 1.959"], "columns": "atom | place at x = 0, in Å from the defect's middle | move to x = 1, in Å | moments at x = 0 and 1, in μB | Bader charges likewise", "nearest_atoms": ["Ge1 | 0.72 0.42 -1.14 | -0.08 -0.04 -0.04 | 0.24 0.00 | 1.57 1.07", "Sc1 | -0.72 -0.42 1.14 | 0.06 0.04 0.02 | 0.09 0.00 | 1.91 1.91", "N1 | 2.30 -0.43 -1.83 | 0.00 -0.02 -0.06 | 0.02 0.00 | -2.23 -2.26", "N2 | 0.78 2.22 -1.83 | -0.01 0.00 -0.06 | 0.02 0.00 | -2.23 -2.25", "N3 | 1.05 0.61 0.78 | -0.04 -0.02 0.80 | 0.15 0.00 | -2.12 -2.30", "N4 | -2.45 0.52 0.59 | 0.01 0.01 -0.01 | 0.01 0.00 | -2.35 -2.36", "N5 | -0.78 -2.39 0.59 | 0.02 0.01 -0.01 | 0.01 0.00 | -2.35 -2.36", "N6 | -0.77 -0.44 3.24 | -0.06 -0.03 0.06 | 0.01 0.00 | -2.35 -2.36", "N7 | -0.96 -0.55 -1.96 | 0.05 0.03 -0.03 | 0.23 0.00 | -2.23 -2.28", "Al1 | 0.79 0.46 3.75 | 0.04 0.02 -0.23 | 0.00 0.00 | 2.48 2.50", "N8 | 0.78 2.27 3.19 | -0.01 0.15 0.13 | 0.01 0.00 | -2.49 -2.48", "N9 | 0.78 0.45 5.65 | 0.01 0.00 -0.06 | 0.00 0.00 | -2.48 -2.47"]}, "curves_in_HSE06": {"columns": "x | Q in u½Å | the cell's energy in eV above its own minimum, of Ge_Al–Sc_Al(0) | of Ge_Al–Sc_Al(-1). Brackets mark a point that the curve leaves out, as one charge's electrons are changing their state there or before it, and a dash one that wasn't obtained.", "points": ["-0.53 | -2.05 | 2.674 | 4.729", "-0.43 | -1.66 | 1.459 | 3.432", "-0.31 | -1.21 | 0.634 | 2.497", "-0.23 | -0.89 | 0.301 | 2.074", "0.00 | 0.00 | 0.000 | 1.428", "0.14 | 0.55 | 0.061 | 1.197", "0.29 | 1.11 | 0.193 | 0.979", "0.43 | 1.66 | 0.356 | 0.747", "0.57 | 2.21 | 0.536 | 0.506", "0.71 | 2.76 | 0.739 | 0.273", "0.86 | 3.32 | 0.987 | 0.085", "1.00 | 3.87 | 1.332 | 0.000", "1.20 | 4.63 | 2.164 | 0.281", "1.27 | 4.93 | 2.723 | 0.639", "1.37 | 5.32 | 3.781 | 1.465", "1.46 | 5.66 | 5.169 | 2.679"]}, "host_crystal": {"primitive_cell_Å": ["3.1071 0.0000 0.0000", "-1.5536 2.6908 0.0000", "0.0000 0.0000 4.9789"], "supercell_matrix": [[-4, 0, 0], [1, -2, 2], [2, 5, 0]], "nearest_image_Å": 12.4, "means_over_directions_in_r²SCAN": {"optical_permittivity": 4.24, "static_permittivity": 8.23, "mean_longitudinal_optical_phonon_meV": 113}, "masses_of_one_band_and_valley_in_HSE06": {"electron": {"density_of_states": 0.3, "harmonic_mean": 0.3}, "hole": {"density_of_states": 1.6, "harmonic_mean": 0.64}}}, "notes_on_the_results": {"notes_with_values_in_HSE06_unless_they_name_another_method": ["This Ge_Al–Sc_Al(0) lies 0.26 eV above the lowest that was found at that charge, and so is metastable. The level between the two charges' lowest states is at 4.33 eV from the valence band's edge.", "Ge_Al–Sc_Al(0) is never the lowest charge (a negative U), by at least 0.28 eV: +1 and -1 are equal at 4.60 eV from the valence band's edge.", "In HSE06, HISS and r²SCAN the bound on the hole's barrier holds only on this straight line. Two parabolas with the mean relaxation energy would cross at under half that height, so a bent path may be far lower.", "In HSE06, DD-r²SCAN, HISS and r²SCAN an atom moves by over 0.6 Å, so one straight vibration describes the change only roughly."]}, "run_times": ["HSE06 relaxation and search for lower electronic states in our DFT code, 4 runs (160 atoms): 16 to 31 s each on one H100.", "HSE06 in our DFT code: both charges' relaxations, the points of both curves, and the searches for lower electronic states (160 atoms): 145 s on one H100.", "HSE06 relaxation of the perfect supercell, and band edges in the primitive cell, in our DFT code (160 atoms): 16 s on one H200.", "HSE06 electron–phonon couplings with the band edges in our DFT code (160 atoms): 75 s on one H100.", "DD-r²SCAN in our DFT code: both charges' relaxations, the points of both curves, and the searches for lower electronic states (160 atoms): 253 s on one H100.", "DD-r²SCAN relaxation of the perfect supercell, and band edges in the primitive cell, in our DFT code (160 atoms): 17 s on one H200.", "HISS in our DFT code: both charges' relaxations, the points of both curves, and the searches for lower electronic states (160 atoms): 229 s on one H100.", "HISS relaxation of the perfect supercell, and band edges in the primitive cell, in our DFT code (160 atoms): 34 s on one H200.", "r²SCAN in our DFT code: both charges' relaxations, the points of both curves, and the searches for lower electronic states (160 atoms): 786 s on 32 vCPUs (AMD EPYC 9755).", "r²SCAN relaxation of the perfect supercell, and band edges in the primitive cell, in our DFT code (160 atoms): 12 s on one H200."]}